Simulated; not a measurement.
{"formula": "Cs2PbZn2Se4", "space_group": "C2/m", "property": "effective masses", "method": {"name": "r²SCAN+rVV10 without spin–orbit coupling or phonons, as the bare bands' conductivity masses, averaged over each edge's carriers at 300 K", "program": "The DFT code and BoltzTraP2 26.3.1", "known_error": "Without spin–orbit coupling, masses in compounds of Tl, Pb, Bi, Po or At can be far off, and in our tests on two lead chalcogenides were about four times the measured ones or more."}, "notes": ["A carrier's mass is the harmonic mean over directions.", "The distance to the next band is the least at one k-point, among the states within 0.1 eV of the edge.", "Spin–orbit coupling on its heavy atoms can change the masses markedly.", "Coordinates of k are in the reciprocal axes of the conventional cell.", "The remaining notes are on the crystal's structure and ground state.", "Without spin–orbit coupling, the gap in r²SCAN+rVV10 of a compound of Pb, Bi or Po can be far wider than the real one, as it is in PbTe and Bi₂Te₃.", "With spin–orbit coupling a gap in r²SCAN+rVV10 is usually too narrow, so it needn't be nearer the real one than the gap without."], "values": {"electron_mass_mₑ": 0.47, "electron_masses_by_direction_mₑ": {"at 7° from a": 0.2, "along b": 0.99, "at 7° from the normal to the ab plane": 3.3}, "electron_density_of_states_mass_mₑ": 0.81, "effective_density_of_conduction_states_at_300_K_per_cm3": 1.8e+19, "conduction_bottom_at": "zone-boundary point k = (0, 0, 0.5)", "distance_to_the_next_conduction_band_eV": 0.41, "hole_mass_mₑ": 1.1, "hole_masses_by_direction_mₑ": {"along b": 0.6, "at 16° from c": 1.3, "at 16° from the normal to the bc plane": 3.4}, "hole_density_of_states_mass_mₑ": 2.1, "effective_density_of_valence_states_at_300_K_per_cm3": 7.8e+19, "valence_top_at": "near k = (1, 0.19, −0.5)", "distance_to_the_next_valence_band_eV": 0.69}, "structure": {"cell": {"a": 16.297, "b": 4.223, "c": 8.365, "beta": 109.58}, "sites": [["Cs", "4i", 0.1312, 0, 0.5367], ["Pb", "2a", 0, 0, 0], ["Zn", "4i", 0.3283, 0, 0.0289], ["Se", "4i", 0.2049, 0, 0.1532], ["Se", "4i", 0.4707, 0, 0.2378]], "relaxed_in": "r²SCAN+rVV10", "starting_structure": "a calculated one from the Alexandria database"}, "ground_state": {"method": "r²SCAN+rVV10", "program": "dft", "energy_above_hull_meV_per_atom": 18, "magnetic_order": "none"}, "run_times": {"this_property": ["r²SCAN+rVV10 single point with band energies, 6 runs (9 atoms, 36 k-points): from 6 s (bands at 58 k-points) to 16 s (bands at 320 k-points) on 16 vCPUs (Intel Xeon), summing to 67 s.", "BoltzTraP2, band interpolation and Boltzmann transport (9 atoms, 3 bands, 698 irreducible k-points): 20 s on 4 vCPUs (AMD EPYC).", "Together these used 19 vCPU-minutes."]}}